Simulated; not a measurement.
{"formula": "Ca3AlGe2", "space_group": "Pnma", "property": "magnetic ground state among collinear orders", "method": {"name": "r²SCAN", "program": "dft", "known_error": "On metals with no moment on V to Ni or in an f shell in our tests, it told rightly whether a magnet has a net moment or is an antiferromagnet in 4 of 7, gave moments to 7 of 18 that have no magnetic order, and made weak magnets' moments several times too large. Its competing phases and elements may have used any of our builds. Put on one zero, their energies agreed within 0.13 meV per atom in nine of ten, but about one magnetic run in fifty ended in another state."}, "notes": ["The moments are spins alone, and a site's is that within a sphere whose radius is about 0.4 of its atom's shortest bond.", "A label such as Ca1 counts that element's sites, in the structure's order."], "caution": "Some of these results are doubtful; see the notes after them.", "values": {"magnetic_order": "antiferromagnetic", "kind_of_order_is_decided_in_this_method": true, "net_moment_μB_per_formula_unit": 0.0, "site_moments_μB": {"Ca1": [0.02, -0.02], "Ca2": [0.01, -0.01, 0.0], "Ca3": [0.03, -0.03, 0.01, -0.01], "Al": [0.03, -0.03], "Ge1": [0.01, -0.01]}, "list_of_orders": [{"order": "an opposed order", "energy_meV_per_magnetic_atom": -6.0}, {"order": "spins opposed in half of the Ca1–Ca1 pairs at 3.85 Å", "energy_meV_per_magnetic_atom": -6.0}, {"order": "the ground state's order (spins opposed in half of the Al–Ca3 pairs at 3.24 Å and half of the Ca1–Ca1 pairs at 3.85 Å)", "energy_meV_per_magnetic_atom": -5.9}, {"order": "parallel spins", "energy_meV_per_magnetic_atom": 0}]}, "structure": {"cell": {"a": 11.791, "b": 4.305, "c": 12.28}, "sites": [["Ca", "4c", 0.0676, 0.25, 0.1124], ["Ca", "4c", 0.1917, 0.25, 0.8056], ["Ca", "4c", 0.3699, 0.25, 0.0576], ["Al", "4c", 0.1374, 0.25, 0.36], ["Ge", "4c", 0.3078, 0.25, 0.4847], ["Ge", "4c", 0.4699, 0.25, 0.8187]], "relaxed_in": "r²SCAN", "starting_structure": "a calculated one from the Alexandria database"}, "ground_state": {"method": "r²SCAN", "program": "dft", "energy_above_hull_meV_per_atom": 38}, "notes_on_the_results": {"notes": ["By their coarse meshes of k-points, the list's energies can be several meV off.", "Spins are parallel out to 3.15 Å, and opposed in half of the Al–Ca3 pairs at 3.24 Å and in all at 3.31 Å. Each spin is spread over several atoms or lies between them. The spin density's absolute value adds up to 0.62 μB per formula unit, and the moments within atomic spheres, without their signs, to 0.09. The state that counts as parallel spins has a net moment of 0.41 μB per formula unit. DFT often gives a metal weak moments that the real one lacks, so this one's may not be real.", "This is the lowest state found from 27 collinear starts. The list's distances and energies, per magnetic atom, are from rougher runs with fewer k-points, on the structure relaxed from parallel spins. With the full k-points, and relaxed only where that promised a gain, this state lies 5.9 meV per magnetic atom below parallel spins. Relaxing this order promised next to no gain, so its structure is the one to which the parallel start relaxed. Most of the moment lies outside the spheres of the atoms that count as magnetic, so these energies aren't couplings between those atoms' spins. The list leaves out the starts that lost their opposed spins, or that were compared only on other k-points, and some higher states. With the full k-points, the start that is lowest in the list ends 0.2 meV per magnetic atom above this order, before either is relaxed. The atoms that count as magnetic here are half of the Ca and all of the Al.", "Another opposed order of its spins, which wasn't relaxed, may lie as low, and would have somewhat different moments and bands."]}}